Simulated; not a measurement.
{"formula": "NaCuTiO3", "space_group": "Pnma", "property": "relaxed structure and formation energy", "method": {"name": "r²SCAN", "program": "dft", "known_error": "On oxides and halides in our tests, it missed measured formation enthalpies by 0.07 eV per atom and volumes by 1% on average. Its competing phases and elements may have used any of our builds. Put on one zero, their energies agreed within 0.13 meV per atom in nine of ten, but about one magnetic run in fifty ended in another state."}, "notes": ["A learned potential took the relaxation's first steps, and DFT finished it. No distortion of lower symmetry was looked for, except any that an order of spins or orbitals brings, so the crystal may be unstable against one.", "The hull is built from a list of measured and predicted phases of these elements, in the same method. Most of those were relaxed by a learned potential and then loosely by DFT, which in a few left the potential's cell as it was.", "In our tests the cohesive energies of 22 transition metals missed by 0.4 eV per atom on average, and a compound carries its elements' errors in proportion.", "A label such as O1 counts that element's sites, in the structure's order.", "The formation energy is relative to bcc Na, fcc Cu, ω-Ti (lower in r²SCAN than its usual form) and O₂ molecules.", "Our list of phases has no other structure of this formula, so none was compared.", "r²SCAN binds monovalent Cu in oxides too weakly against divalent Cu and the metal, by about 0.1 eV for each Cu atom in our test against measurement. So it makes Cu₂O unstable against CuO and Cu, though the real one is stable.", "r²SCAN puts Cu's and Ag's filled d levels too high, so such a compound's gap is typically 0.8 to 1.5 eV too narrow, and can close."], "values": {"formation_energy_eV_per_atom": -2.268, "energy_above_hull_meV_per_atom": 47, "cohesive_energy_eV_per_atom": 5.3, "band_gap_eV": 1.75, "gap_is_direct": false, "least_direct_gap_eV": 2.06, "density_g_per_cm3": 4.11, "volume_Å3_per_atom": 12.27, "magnetic_order": "none", "dimensions_of_bonding": 3, "is_polar": false, "nearest_neighbours_Å": {"Ti–O": 1.8, "Cu–O": 1.82, "Na–O": 2.25}, "neighbours": {"Na": "5 O (1 at 2.25, 2 at 2.29 and 2 at 2.44 Å)", "Cu": "2 O at 1.82 and 1.83 Å (171° apart) and 2 Cu at 2.64 Å", "Ti": "6 O (5 at 1.80 to 2.00 and 1 at 2.29 Å) [TiO₆ octahedron, uneven bonds, angles 79 to 99°]", "O1": "1 Cu at 1.82 Å, 2 Ti at 2.00 Å and 1 Na at 2.25 Å", "O2": "1 Ti at 1.80 Å, 1 Cu at 1.83 Å (Ti–O–Cu 112°) and 2 Na at 2.29 Å", "O3": "3 Ti (2 at 1.97 and 1 at 2.29 Å, the nearest two 98° apart) and 2 Na at 2.44 Å"}, "shortest_distances_of_other_pairs_Å": {"Na–Na": 2.97, "Ti–Ti": 2.97, "Cu–Ti": 3.0, "Na–Cu": 3.05, "Na–Ti": 3.2}, "lowest_mixture_of_other_formulas": [{"formula": "Na4Ti5O12", "space_group": "P-3", "share_of_atoms": 0.525, "formation_energy_eV_per_atom": -2.984, "structure_is_from": "the Materials Project"}, {"formula": "Na8Ti5O14", "space_group": "P-1", "share_of_atoms": 0.225, "formation_energy_eV_per_atom": -2.755, "structure_is_from": "the Materials Project"}, {"formula": "CuO", "space_group": "C2/c", "share_of_atoms": 0.167, "formation_energy_eV_per_atom": -0.771, "structure_is_from": "the Materials Project"}, {"formula": "Cu", "share_of_atoms": 0.083}], "energy_above_that_mixture_meV_per_atom": 47}, "structure": {"cell": {"a": 12.069, "b": 2.967, "c": 8.224}, "sites": [["Na", "4c", 0.2146, 0.25, 0.1223], ["Cu", "4c", 0.0887, 0.25, 0.4736], ["Ti", "4c", 0.0392, 0.25, 0.8312], ["O", "4c", 0.0529, 0.25, 0.259], ["O", "4c", 0.1465, 0.25, 0.6788], ["O", "4c", 0.4075, 0.25, 0.4682]], "relaxed_in": "r²SCAN", "before_relaxation": {"source": "a calculated one from the Open Quantum Materials Database", "space_group": "Pnma", "cell": {"a": 11.842, "b": 2.962, "c": 8.255}, "sites": [["Na", "4c", 0.2162, 0.25, 0.1144], ["Cu", "4c", 0.0896, 0.25, 0.4727], ["Ti", "4c", 0.0369, 0.25, 0.8314], ["O", "4c", 0.0576, 0.25, 0.2578], ["O", "4c", 0.1474, 0.25, 0.6773], ["O", "4c", 0.4054, 0.25, 0.4681]]}}, "notes_on_the_results": {"notes": ["Through its 5 O, Na shares edges with 2 Na and 3 Ti, and corners with 4 Ti. Through its 6 O, Ti shares edges with 3 Na and 4 Ti, and corners with 4 Na. That count leaves out Cu.", "No moments survive from a start with parallel spins.", "The band gap is indirect, from a point near k = (0.06, 0.41, 0.37) to Γ. The least direct gap lies at a point near k = (0.11, 0.33, 0.42). Here k is in the reciprocal axes of the conventional cell."]}, "run_times": {"relaxation_and_ground_state": ["The learned potential PET-MAD, first guess at the structure, which DFT may not use (24 atoms): 13 s on 4 vCPUs (Intel Xeon).", "r²SCAN single point (24 atoms, 32 k-points, spin-polarised): 52 s on 4 vCPUs (Intel Xeon).", "r²SCAN single point (24 atoms, 162 k-points): 11 s on 16 vCPUs (Intel Xeon).", "r²SCAN relaxation (24 atoms, 32 k-points, 6 steps): 14 s on 16 vCPUs (Intel Xeon).", "r²SCAN single point with band energies, 3 runs (24 atoms, 32 k-points): from 11 s (bands at 27 k-points) to 17 s (bands at 63 k-points) on 16 vCPUs (Intel Xeon), summing to 42 s.", "Together these used 22 vCPU-minutes."]}}